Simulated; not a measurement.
{"formula": "Nb2NiRh2", "space_group": "C2/m", "property": "orbital make-up of the electronic states", "method": {"name": "r²SCAN, with Löwdin's projections of the states", "program": "our DFT code", "known_error": "In our tests on 61 crystals, our DFT code and VASP agreed within 0.05 eV on a centre and 1 point on a share nine times in ten, but another choice of orbitals often changes a share by 10 to 60% of itself, and typically moves a centre by 0.1 eV, or by 0.3 for an early metal's d and 0.7 for a metal's p."}, "notes": ["Our DFT code projects the states on free atoms' orbitals, made orthogonal by Löwdin's method, and our own script averages over energy, so counts and shares are approximate.", "A shell's centre is the mean energy of the middle 80% of its filled states, over all its element's atoms, and its marks are the means around their 10% and 90% points. Its count includes its share of the bonds, so a formally empty shell has one too.", "Energies are from the Fermi level, and states are counted down to −12 eV, or −17 for Nb 4d. A shell may have gaps between its marks, so its centre is a mean and needn't be a level. Weight in a distant band can pull a mark far out, and the centre too.", "Densities of states are of both spins, and are converged to about 5%, except beside narrow peaks and in dips. Those at the Fermi level are averaged over about 0.1 eV, so beside a steep edge they take in its tail.", "The rest of the states lies in shells that aren't named, such as most elements' outer s, or in no orbital, as between the atoms. Most metals' empty p shells aren't projected on, so their neighbours' counts and shares take in part of that weight."], "structure": {"cell": {"a": 8.564, "b": 3.877, "c": 6.121, "beta": 133.35}, "sites": [["Nb", "4i", 0.4224, 0, 0.6425], ["Ni", "2a", 0, 0, 0], ["Rh", "4i", 0.2027, 0, 0.7971]], "relaxed_in": "r²SCAN", "starting_structure": "a calculated one from the Alexandria database"}, "values": {"filled_shells": {"Nb 4d": {"electrons_per_atom": 4.2, "centre_eV": -2.68, "lower_mark_eV": -4.9, "upper_mark_eV": -0.4}, "Ni 3d": {"electrons_per_atom": 8.8, "centre_eV": -1.88, "lower_mark_eV": -3.7, "upper_mark_eV": -0.7}, "Rh 4d": {"electrons_per_atom": 8.2, "centre_eV": -3.08, "lower_mark_eV": -4.8, "upper_mark_eV": -1.1}}, "states_at_the_fermi_level_per_eV_per_atom": 0.85, "mean_states_per_eV_per_atom_in_ranges_from_the_fermi_level": {"−1.5 to 0 eV": 1.18, "−0.3 to 0 eV": 0.91, "0 to 0.3 eV": 0.74, "0 to 1.5 eV": 0.73}, "shares_at_the_fermi_level_percent": {"Nb 4d": 46, "Rh 4d": 23, "Ni 3d": 20, "the rest": 11}, "states_at_the_fermi_level_per_eV_per_atom_of_its_element": {"Nb 4d": 0.99, "Ni 3d": 0.86, "Rh 4d": 0.49}}, "ground_state": {"method": "r²SCAN", "program": "our DFT code", "energy_above_hull_meV_per_atom": 81, "magnetic_order": "none"}, "notes_on_the_results": {"notes": ["Within 1.5 eV of the Fermi level the density of states, per eV and atom and averaged over about 0.1 eV, is highest (2.00) at the lower end of that range. Within 1.5 eV of the Fermi level it is lowest (0.64) at +1.30 eV."]}, "run_times": {"this_property": ["Our DFT code, r²SCAN single point with density of states (5 atoms, 11×11×11 k-mesh, 20×20×20 k-mesh for the density of states): 80 s on 16 vCPUs (Intel Xeon)."]}}